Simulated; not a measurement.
{"formula": "Sr2CuNSe", "space_group": "P4/mmm", "property": "effective masses", "method": {"name": "r²SCAN without spin–orbit coupling or phonons, as the bare bands' conductivity masses, averaged over each edge's carriers at 300 K", "program": "The DFT code and BoltzTraP2 26.3.1"}, "notes": ["A carrier's mass is the harmonic mean over directions.", "The distance to the next band is the least at one k-point, among the states within 0.1 eV of the edge.", "Spin–orbit coupling splits a degenerate valence top, and can make the holes' density-of-states mass lighter.", "The remaining notes are on the crystal's structure and ground state.", "r²SCAN puts Cu's and Ag's filled d levels too high, so such a compound's gap is typically 0.6 to 1.1 eV too narrow, and can close."], "caution": "Some of these results are doubtful; see the notes after them.", "values": {"electron_mass_mₑ": 0.38, "electron_masses_by_direction_mₑ": {"in the ab plane": 0.75, "along c": 0.19}, "electron_density_of_states_mass_mₑ": 0.46, "effective_density_of_conduction_states_at_300_K_per_cm3": 7.7e+18, "conduction_bottom_at": "Γ", "distance_to_the_next_conduction_band_eV": 1.25, "hole_mass_mₑ": 0.75, "hole_masses_by_direction_mₑ": {"in the ab plane": 1.1, "along c": 0.46}, "hole_density_of_states_mass_mₑ": 1.6, "effective_density_of_valence_states_at_300_K_per_cm3": 5e+19, "valence_top_at": "Z", "distance_to_the_next_valence_band_eV": 0.0}, "structure": {"cell": {"a": 5.295, "c": 3.774}, "sites": [["Sr", "2e", 0, 0.5, 0.5], ["Cu", "1a", 0, 0, 0], ["N", "1b", 0, 0, 0.5], ["Se", "1c", 0.5, 0.5, 0]], "relaxed_in": "r²SCAN", "starting_structure": "a calculated one from the Alexandria database"}, "ground_state": {"method": "r²SCAN", "program": "dft", "energy_above_hull_meV_per_atom": 98, "magnetic_order": "none"}, "notes_on_the_results": {"notes": ["Two bands meet at the valence top, to within 5 meV.", "The gap of these bands, 0.13 eV, is well under HSE06's with spin–orbit coupling, 0.97, so a light band's mass is probably too light."], "on_the_method": {"known_error": "These bands' gap is far from HSE06's, which our tests don't cover, and a light band's mass can then be off by a factor of two or more."}}, "run_times": {"this_property": ["r²SCAN single point with band energies, 6 runs (5 atoms, 200 k-points): from 11 s (bands at 246 k-points) to 18 s (bands at 320 k-points) on 4 vCPUs (Intel Xeon), summing to 82 s.", "BoltzTraP2, band interpolation and Boltzmann transport (5 atoms, 3 bands, 683 irreducible k-points): 34 s on 4 vCPUs (AMD EPYC).", "Together these used 7.7 vCPU-minutes."]}}